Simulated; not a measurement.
{"material": "amorphous SiO₂/largely crystalline HfO₂ with an oxide layer of 50% Dy and 50% Po", "family": "dipole layers between amorphous silica and largely crystalline hafnia", "design": {"dopant": "Dy", "codopant": "Po", "share": 50}, "added_cations_1e14_per_cm2": {"Dy": 3.63, "Po": 3.63}, "method": "Learned potentials made this structure. NEP89 quenched the two films, and PET-MAD relaxed them, and then, with every mass set to 25 u, melted the middle of the stack at 5000 K, held it at 3200 K for 4.5 ps, cooled it to 1400 K in 9 ps and then to 100 K, and relaxed it. r²SCAN in our DFT code at 500 eV (PAW, Γ point, dipole correction) then relaxed it for up to 12 steps, towards 0.12 eV/Å. Atoms tagged 0 stayed where the potentials put them, and those tagged 2 moved as one body. The undoped stacks' and crystalline oxides' values were calculated beforehand in our DFT code, with the same PAW files. A threshold shift is the vacuum step of a blank, which is the same stack with a layer of HfO₂, less this stack's. The learned potential is poor for open 4f shells, so it melted Y in place of Dy, and only the DFT relaxation tells the two apart. There Dy is trivalent, with its 4f electrons held in the core, so their levels are left out of the gap.", "check_against_measurements": "This method missed its check: for six elements, differences between mean shifts were 0.32 V off, where 0.25 was allowed and predicting no change gives 0.44. That supports a large change's direction, and not its size. The other quantities are unchecked. Measured with Dy alone, in other stacks: about −0.25 V from a 1 nm cap, of which an unknown share reached the interface (Van Elshocht et al., Journal of Vacuum Science and Technology B 27, 209, 2009). No measured shift was compared for Po.", "limits": "There is no silicon channel, gate metal or fixed charge, and the layer was put at the interface by hand. The potentials have no explicit long-range electrostatics. PET-MAD's energies favour large dipoles more than r²SCAN's do, so it probably exaggerates differences between layers. The slab's free faces can set its gap. The melt's height is fixed by an assumed volume for each oxide, which the added thickness mostly repeats.", "note": "This is one small glass. Its step scatters from glass to glass by 0.6 to 1.2 V, depending on the layer, so only the mean of many is a prediction. A state's shares are as our DFT code divides it among the atoms, and another division would give other shares.", "caution": "Some of these results are doubtful; see the notes after them.", "zero_of_the_shifts": "The blank only adds HfO₂ to HfO₂, which should shift nothing, yet its vacuum step lies 0.26 ± 0.05 V from that of the stack with no layer, for an unknown cause. So the zero of these shifts is unsure by about that much, and those from the blank were mostly more negative than the measured ones.", "threshold_shift_of_all_cells_V": {"mean": -0.681, "standard_error": 0.073, "cells": 126, "mean_from_the_stack_with_no_layer": -0.402}, "r2SCAN": {"vacuum_step_hafnia_less_silica_eV": -0.57, "slab_gap_eV": 3.423, "highest_filled_state_shares": {"Si": 0.0, "O": 0.96, "Hf": 0.04, "Po": 0.0, "Dy": 0.0}, "lowest_empty_state_shares": {"Si": 0.03, "O": 0.48, "Hf": 0.03, "Po": 0.45, "Dy": 0.01}, "threshold_shift_V": -0.91, "largest_force_left_eV_per_angstrom": 0.095, "dopants": {"Dy": {"effective_coordination_number": 5.65, "oxygen_bond_angstrom": 2.261, "share_of_its_oxygens_on_Si": 0.35, "share_of_its_oxygens_on_Hf": 0.6}, "Po": {"effective_coordination_number": 4.01, "oxygen_bond_angstrom": 2.115, "share_of_its_oxygens_on_Si": 0.59, "share_of_its_oxygens_on_Hf": 0.29}}, "Si_O_Si_bridges": 40, "oxygens_on_one_Si": 15, "O_O_bonds": 0}, "structure_from_the_learned_potentials": {"cell_angstrom": [10.5, 10.5, 29.0], "elements": "Si O Si O O O O O O Si O O Si O O O Si O O O Si O O O Si O O O O O Si O Si Si Si Si Si Si O O O O O Si Si O O O Si O O Si O Si Si O O Si O Si O O O O Si O O O O O Si O O Hf O O O O O O O O Hf Hf O Hf O O Hf O O O O O O O O O Hf Hf Hf Hf Hf Hf Hf O Hf O O O O O Hf Hf Hf Hf O O O Hf O O O Hf O O O Hf O O O O O Hf Hf O O O O Hf O Hf O O O Po O Po Po Po Dy O O O O O O Dy Dy O O O O O Dy O", "tags": "0010100110000100011111110000010100001110001101101101011001100100011011102112212211121121212121122212121112211112112122112222112222121221121212211111111111111111111111", "positions_angstrom": [[4.132, 8.754, 5.71], [2.688, 8.373, 5.008], [7.503, 10.276, 12.841], [7.721, 10.191, 6.071], [8.154, 8.996, 12.041], [3.812, 10.216, 6.318], [1.936, 1.716, 5.828], [4.508, 2.432, 10.088], [4.973, 7.678, 11.254], [5.612, 3.394, 6.422], [0.353, 2.418, 7.918], [10.269, 0.332, 6.424], [8.254, 7.881, 8.245], [9.606, 2.629, 10.224], [8.756, 3.938, 7.68], [3.432, 5.638, 8.128], [9.342, 2.672, 8.512], [1.954, 1.859, 10.358], [0.478, 1.852, 12.458], [7.094, 3.009, 10.321], [3.722, 8.677, 10.719], [5.48, 5.05, 10.294], [8.615, 3.582, 12.54], [1.436, 6.442, 9.825], [0.407, 1.832, 6.38], [3.043, 1.366, 8.098], [9.001, 9.326, 8.228], [4.945, 4.82, 5.998], [0.233, 7.231, 5.329], [7.917, 10.33, 14.447], [9.237, 6.753, 5.768], [3.523, 8.031, 9.268], [8.638, 3.799, 6.053], [2.546, 6.866, 8.753], [3.883, 5.871, 6.573], [1.753, 7.31, 5.855], [0.82, 2.724, 11.147], [5.619, 4.699, 14.158], [3.782, 10.34, 10.384], [9.83, 2.774, 5.552], [2.514, 5.866, 5.678], [5.71, 3.415, 8.026], [9.141, 2.714, 15.103], [8.676, 3.967, 14.154], [7.04, 8.724, 5.852], [9.861, 7.04, 11.711], [5.912, 10.21, 12.945], [8.46, 1.379, 8.034], [5.659, 3.522, 9.672], [8.028, 1.073, 11.943], [4.424, 7.41, 6.598], [8.357, 7.549, 11.37], [5.634, 8.903, 5.048], [5.679, 6.21, 11.486], [8.242, 2.542, 11.374], [9.16, 6.843, 7.391], [8.917, 5.226, 5.34], [3.358, 1.314, 9.712], [8.083, 7.49, 9.767], [3.354, 1.25, 6.529], [6.888, 8.104, 7.374], [2.444, 8.374, 11.686], [7.098, 3.296, 5.756], [4.581, 2.198, 6.018], [8.854, 0.055, 7.184], [1.057, 4.263, 11.298], [9.837, 5.01, 14.644], [1.863, 7.658, 7.475], [7.243, 6.474, 11.857], [5.112, 5.509, 12.845], [2.001, 8.743, 14.837], [8.114, 7.74, 5.105], [9.131, 1.537, 23.938], [6.609, 1.62, 18.513], [8.013, 5.01, 20.378], [6.322, 1.535, 23.988], [9.132, 5.039, 23.935], [8.071, 8.611, 20.197], [1.392, 3.286, 22.176], [3.888, 8.536, 23.939], [5.274, 1.627, 20.071], [0.12, 3.456, 18.094], [1.522, 8.552, 18.622], [10.426, 10.284, 23.564], [1.684, 8.345, 16.417], [4.066, 3.286, 19.88], [3.882, 1.542, 23.934], [8.066, 6.537, 18.331], [7.76, 1.536, 22.465], [5.801, 8.41, 16.288], [3.924, 6.785, 21.979], [2.853, 6.816, 18.304], [9.138, 8.538, 23.938], [2.762, 1.558, 20.333], [0.012, 5.038, 20.05], [3.88, 5.039, 23.939], [6.321, 5.035, 23.989], [3.917, 3.293, 21.979], [6.723, 5.004, 18.782], [5.176, 6.786, 23.565], [4.215, 10.272, 19.853], [2.511, 5.037, 22.463], [9.36, 3.292, 19.802], [9.395, 6.81, 19.833], [4.183, 6.767, 19.882], [6.642, 3.286, 22.175], [10.429, 6.786, 23.56], [0.286, 6.821, 18.237], [9.134, 8.494, 16.302], [7.986, 1.454, 20.241], [8.156, 0.121, 17.923], [9.168, 3.285, 21.981], [1.463, 5.048, 18.586], [0.424, 3.359, 15.935], [7.759, 5.036, 22.464], [1.484, 1.466, 18.537], [9.171, 10.285, 21.981], [1.073, 5.037, 23.986], [1.375, 5.092, 16.494], [9.34, 10.27, 19.813], [1.072, 1.535, 23.992], [6.329, 8.538, 23.99], [6.646, 10.285, 22.172], [5.172, 3.286, 23.562], [7.922, 3.329, 18.381], [0.014, 1.544, 19.932], [6.647, 6.788, 22.178], [5.179, 10.284, 23.563], [1.396, 10.287, 22.176], [3.922, 10.283, 21.982], [0.07, 8.558, 20.079], [9.172, 6.788, 21.978], [1.141, 7.546, 14.114], [2.515, 8.537, 22.465], [2.508, 1.537, 22.465], [0.171, 10.148, 18.159], [2.743, 5.038, 20.278], [1.398, 6.788, 22.17], [5.395, 3.402, 18.218], [10.422, 3.285, 23.565], [2.742, 10.295, 18.419], [7.764, 8.536, 22.466], [1.079, 8.535, 23.988], [2.748, 8.5, 20.311], [3.602, 8.678, 14.72], [1.307, 6.512, 11.889], [5.078, 3.143, 14.101], [4.369, 2.786, 16.045], [2.306, 1.282, 13.55], [9.4, 10.453, 16.17], [10.48, 6.781, 15.906], [3.678, 0.98, 15.222], [7.222, 4.651, 14.418], [6.003, 1.604, 16.389], [0.978, 1.571, 16.591], [5.431, 6.515, 18.183], [1.936, 2.98, 14.572], [6.747, 8.446, 18.244], [4.136, 7.09, 16.364], [2.679, 3.232, 18.348], [1.286, 10.186, 14.404], [4.891, 5.263, 15.487], [5.248, 8.463, 19.973], [5.304, 5.005, 20.232], [5.489, 10.118, 15.067], [5.588, 10.37, 18.363]]}, "structure_after_r2SCAN": {"cell_angstrom": [10.5, 10.5, 29.0], "elements": "Si O Si O O O O O O Si O O Si O O O Si O O O Si O O O Si O O O O O Si O Si Si Si Si Si Si O O O O O Si Si O O O Si O O Si O Si Si O O Si O Si O O O O Si O O O O O Si O O Hf O O O O O O O O Hf Hf O Hf O O Hf O O O O O O O O O Hf Hf Hf Hf Hf Hf Hf O Hf O O O O O Hf Hf Hf Hf O O O Hf O O O Hf O O O Hf O O O O O Hf Hf O O O O Hf O Hf O O O Po O Po Po Po Dy O O O O O O Dy Dy O O O O O Dy O", "tags": "0010100110000100011111110000010100001110001101101101011001100100011011102112212211121121212121122212121112211112112122112222112222121221121212211111111111111111111111", "positions_angstrom": [[4.132, 8.754, 5.71], [2.688, 8.373, 5.008], [7.352, 10.161, 12.652], [7.721, 10.191, 6.071], [8.152, 8.893, 11.991], [3.812, 10.216, 6.318], [1.936, 1.716, 5.828], [4.432, 2.446, 10.084], [4.907, 7.658, 11.206], [5.612, 3.394, 6.422], [0.353, 2.418, 7.918], [10.269, 0.332, 6.424], [8.254, 7.881, 8.245], [9.543, 2.603, 10.191], [8.756, 3.938, 7.68], [3.432, 5.638, 8.128], [9.342, 2.672, 8.512], [1.886, 1.86, 10.354], [0.269, 1.718, 12.327], [7.021, 2.951, 10.222], [3.652, 8.674, 10.718], [5.427, 5.036, 10.236], [8.406, 3.487, 12.426], [1.438, 6.37, 9.78], [0.407, 1.832, 6.38], [3.043, 1.366, 8.098], [9.001, 9.326, 8.228], [4.945, 4.82, 5.998], [0.233, 7.231, 5.329], [7.676, 10.301, 14.26], [9.237, 6.753, 5.768], [3.494, 8.058, 9.246], [8.638, 3.799, 6.053], [2.546, 6.866, 8.753], [3.883, 5.871, 6.573], [1.753, 7.31, 5.855], [0.682, 2.672, 11.104], [5.379, 4.554, 13.977], [3.679, 10.348, 10.398], [9.83, 2.774, 5.552], [2.514, 5.866, 5.678], [5.71, 3.415, 8.026], [8.914, 2.59, 14.928], [8.424, 3.853, 14.026], [7.04, 8.724, 5.852], [9.784, 6.851, 11.595], [5.763, 10.034, 12.665], [8.46, 1.379, 8.034], [5.591, 3.51, 9.644], [7.899, 0.945, 11.753], [4.424, 7.41, 6.598], [8.302, 7.437, 11.329], [5.634, 8.903, 5.048], [5.593, 6.194, 11.425], [8.121, 2.436, 11.272], [9.16, 6.843, 7.391], [8.917, 5.226, 5.34], [3.297, 1.317, 9.714], [8.005, 7.439, 9.735], [3.354, 1.25, 6.529], [6.888, 8.104, 7.374], [2.359, 8.326, 11.636], [7.098, 3.296, 5.756], [4.581, 2.198, 6.018], [8.854, 0.055, 7.184], [0.918, 4.203, 11.325], [9.601, 4.896, 14.431], [1.863, 7.658, 7.475], [7.152, 6.409, 11.836], [4.932, 5.489, 12.733], [1.767, 8.616, 14.569], [8.114, 7.74, 5.105], [8.858, 1.382, 23.556], [6.366, 1.455, 18.153], [7.75, 4.869, 19.986], [6.049, 1.38, 23.607], [8.859, 4.884, 23.554], [7.81, 8.455, 19.808], [1.119, 3.131, 21.795], [3.614, 8.38, 23.558], [5.021, 1.47, 19.692], [-0.116, 3.325, 17.73], [1.27, 8.407, 18.296], [10.153, 10.129, 23.183], [1.449, 8.212, 16.131], [3.82, 3.133, 19.511], [3.609, 1.387, 23.552], [7.83, 6.377, 17.932], [7.486, 1.382, 22.084], [5.585, 8.211, 15.912], [3.65, 6.63, 21.598], [2.605, 6.674, 17.962], [8.864, 8.383, 23.557], [2.503, 1.411, 19.944], [-0.244, 4.888, 19.692], [3.606, 4.884, 23.558], [6.048, 4.88, 23.608], [3.644, 3.138, 21.598], [6.473, 4.854, 18.397], [4.903, 6.631, 23.183], [3.966, 10.118, 19.48], [2.237, 4.882, 22.082], [9.103, 3.152, 19.438], [9.126, 6.66, 19.47], [3.942, 6.618, 19.527], [6.369, 3.131, 21.794], [10.156, 6.631, 23.179], [0.041, 6.672, 17.901], [8.95, 8.403, 15.927], [7.72, 1.296, 19.863], [7.906, -0.037, 17.566], [8.895, 3.13, 21.6], [1.223, 4.911, 18.249], [0.254, 3.239, 15.625], [7.486, 4.882, 22.083], [1.239, 1.303, 18.198], [8.898, 10.13, 21.599], [0.799, 4.882, 23.605], [1.198, 4.975, 16.157], [9.076, 10.119, 19.466], [0.798, 1.38, 23.611], [6.055, 8.383, 23.609], [6.372, 10.13, 21.791], [4.898, 3.132, 23.181], [7.673, 3.174, 18.008], [-0.255, 1.41, 19.561], [6.374, 6.632, 21.797], [4.906, 10.13, 23.182], [1.122, 10.132, 21.795], [3.648, 10.128, 21.6], [-0.192, 8.405, 19.731], [8.898, 6.633, 21.597], [0.927, 7.392, 13.866], [2.241, 8.382, 22.084], [2.235, 1.382, 22.084], [-0.068, 10.019, 17.829], [2.497, 4.879, 19.898], [1.125, 6.633, 21.789], [5.142, 3.245, 17.836], [10.149, 3.13, 23.184], [2.494, 10.141, 18.056], [7.49, 8.382, 22.085], [0.805, 8.38, 23.606], [2.505, 8.353, 19.943], [3.362, 8.562, 14.432], [1.233, 6.412, 11.822], [4.846, 3.018, 13.814], [4.131, 2.627, 15.755], [2.096, 1.093, 13.337], [9.19, 10.348, 15.88], [10.223, 6.656, 15.648], [3.457, 0.803, 14.94], [6.972, 4.52, 14.306], [5.787, 1.474, 16.037], [0.766, 1.419, 16.232], [5.184, 6.382, 17.826], [1.79, 2.841, 14.274], [6.487, 8.283, 17.89], [3.876, 6.949, 16.053], [2.448, 3.072, 17.958], [1.02, 10.031, 14.133], [4.589, 5.054, 15.296], [5.003, 8.319, 19.596], [5.057, 4.846, 19.85], [5.287, 9.984, 14.801], [5.315, 10.218, 17.955]]}, "notes_on_the_results": {"known_limit": "Where our DFT code holds a lanthanide's 4f shell in the core, it uses pslibrary's PAW files with an added f projector. That projector was set by agreement with VASP, so a repeat in VASP isn't wholly independent. "}, "run_times": ["melt and quench of 2 cells with the learned potential PET-MAD, 64 runs (166 atoms): 2,064 to 7,037 s each on 4 vCPUs (AMD EPYC, Intel Xeon).", "r²SCAN relaxation in our DFT code, 128 runs (166 atoms): 518 to 2,985 s each on 16 vCPUs (AMD EPYC, Intel Xeon).", "HSE06 single point in our DFT code, 4 runs (166 atoms): 875 to 1,582 s each on 16 vCPUs (AMD EPYC, Intel Xeon)."]}